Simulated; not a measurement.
{"formula": "La2Nd2H", "space_group": "P4/mmm", "property": "vacancy", "of": {"defect": "H vacancy", "charge": 0}, "method": {"name": "r²SCAN+rVV10 supercell, relaxed in a fixed cell", "program": "our DFT code", "known_error": "In 25 pure metals the vacancy's energy was 0.3 eV from the measured one on average and up to 1.1 eV off; no alloy or metallic compound was checked, and of magnetic compounds only two oxides, whose O vacancies were 0.3 and 0.9 eV too high."}, "notes": ["It is in a supercell of 60 atoms that repeats every 10.5 Å.", "Its cell was run without spin, so no moment was looked for.", "The 4f electrons of Nd are held in the core, so their moments are left out, and their number can't change beside a vacancy.", "In the compound the chemical potential of H is at most its element's, and wherever it is lower, the vacancy costs less by as much.", "The remaining notes are on the crystal's structure and ground state.", "Nd is calculated as trivalent, with its 4f electrons held in the core, so their moment and levels are left out. Its PAW file is pslibrary's, regenerated with an added f projector that was set by agreement with VASP."], "values": {"formation_energy_with_its_atom_put_in_its_element_eV": 1.23, "the_same_with_no_atom_moved_eV": 1.26, "element_as": "H₂ molecules", "change_of_net_moment_without_4f_moments_muB": null}, "structure": {"cell": {"a": 5.245, "c": 5.183}, "sites": [["La", "2e", 0, 0.5, 0.5], ["Nd", "1a", 0, 0, 0], ["Nd", "1c", 0.5, 0.5, 0], ["H", "1b", 0, 0, 0.5]], "relaxed_in": "r²SCAN+rVV10", "starting_structure": "a calculated one from the Alexandria database"}, "ground_state": {"method": "r²SCAN+rVV10", "program": "our DFT code", "energy_above_hull_meV_per_atom": 30, "magnetic_order_without_4f_moments": "none"}, "notes_on_the_results": {"notes": ["Relaxing moves the nearest atoms: 2 Nd by 0.02 Å inwards; 4 La by 0.05 Å inwards.", "A learned potential (PET-OMat) gave DFT its first guess, and found no other low minimum by pushing the atoms around this vacancy."]}, "run_times": {"this_property": ["The learned potential PET-OMat, relaxations of a supercell with a vacancy (59 atoms, 1 defect position): 25 s on 16 vCPUs (AMD EPYC).", "Our DFT code, r²SCAN+rVV10 relaxation in a fixed cell, 2 runs (8 k-points, 4 steps): 39 s (60 atoms) and 46 s (59 atoms) on 16 vCPUs (Intel Xeon).", "Our DFT code, r²SCAN+rVV10 single point, 2 runs (5 atoms): 7 s (96 k-points) and 26 s (1,152 k-points) on 4 vCPUs (Intel Xeon).", "Our DFT code, r²SCAN+rVV10 single point, 2 runs (59 atoms): 41 s (8 k-points) and 2.5 min (96 k-points) on 16 vCPUs (Intel Xeon).", "Together these used 82 vCPU-minutes.", "Its runs, timed or not, include those on the perfect crystal, but not any shared ones behind its element's energy."]}}